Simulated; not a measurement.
{"formula": "Ni3PtO", "space_group": "Pm-3m", "property": "magnetic ground state among collinear orders", "method": {"name": "r²SCAN", "program": "dft", "known_error": "On metals of V to Ni other than oxides and halides in our tests, it told rightly whether a magnet has a net moment or is an antiferromagnet in 82 of 96, made strong magnets' net moments 14% too large on average, and gave moments to 13 of 22 that have no magnetic order. Its competing phases and elements may have used any of our builds. Put on one zero, their energies agreed within 0.13 meV per atom in nine of ten, but about one magnetic run in fifty ended in another state."}, "notes": ["The moments are spins alone, and a site's is that within a sphere whose radius is about 0.4 of its atom's shortest bond.", "The values with spin–orbit coupling rest on a further run, with no atom moved and the spins started along c. All the others leave it out.", "Moments that are too large can reverse the polarisation's sign, as they do in iron.", "In our tests r²SCAN made most magnetic metals' net moments too large, a few by over half. A weak moment can be several times too large, and even a large one may not be real."], "caution": "Some of these results are doubtful; see the notes after them.", "values": {"magnetic_order": "ferrimagnetic", "kind_of_order_is_decided_in_this_method": true, "net_moment_μB_per_formula_unit": 1.06, "magnetisation_T": 0.22, "site_moments_μB": {"Ni": [0.84, -0.7], "Pt": 0.15}, "spin_polarisation_at_fermi_level_percent": -20, "with_spin_orbit": {"sizes_of_spin_moments_μB": {"Ni": {"from": 0.52, "to": 0.82}, "Pt": 0.18}, "net_spin_moment_μB_per_formula_unit": 1.23}, "without_it_on_the_same_k_points": {"sizes_of_spin_moments_μB": {"Ni": {"from": 0.54, "to": 0.85}, "Pt": 0.19}, "net_spin_moment_μB_per_formula_unit": 1.27}, "list_of_orders": [{"order": "spins opposed in 2/3 of the Ni–Ni pairs at 2.70 Å and none of the bridged Ni–Ni pairs at 3.82 Å (0.1 μB on Pt)", "energy_meV_per_magnetic_atom": -4.4}, {"order": "parallel spins (0.3 μB on Pt)", "energy_meV_per_magnetic_atom": 0}, {"order": "spins opposed in 2/3 of the Ni–Ni pairs at 2.70 Å and 1/3 of the bridged Ni–Ni pairs at 3.82 Å (0.1 μB on Pt)", "energy_meV_per_magnetic_atom": 6.0}, {"order": "spins opposed in half of the Ni–Ni pairs at 2.70 Å and all of the bridged Ni–Ni pairs at 3.82 Å (no moment on Pt)", "energy_meV_per_magnetic_atom": 15.8}]}, "structure": {"cell": {"a": 3.833}, "sites": [["Ni", "3c", 0, 0.5, 0.5], ["Pt", "1a", 0, 0, 0], ["O", "1b", 0.5, 0.5, 0.5]], "relaxed_in": "r²SCAN", "starting_structure": "a calculated one from the Alexandria database"}, "ground_state": {"method": "r²SCAN", "program": "dft", "energy_above_hull_meV_per_atom": 264}, "notes_on_the_results": {"notes": ["By their coarse meshes of k-points, the list's energies can be several meV off.", "The polarisation is averaged over about 0.1 eV, and is negative since it favours the minority spin.", "Spins are opposed in 2/3 of the Ni–Ni pairs at 2.71 Å and in none at 3.83 Å. The pairs that O bridges at over 140° are Ni–O–Ni at 3.83 Å (180°), all parallel.", "This is the lowest state found from ten collinear starts. The list's distances and energies, per Ni, are from rougher runs with fewer k-points, on the structure relaxed from parallel spins. The order that ends lowest has 2/3 of Ni–Ni at 2.70 Å, 1/3 of Ni–Pt at 2.70 Å and none of bridged Ni–Ni at 3.82 Å opposed. With the two compared states relaxed and with the full k-points, this state lies 8.8 meV per Ni below parallel spins. The list leaves out further states, from +12.3 up.", "In its magnetic order, a distortion strains the crystal by up to 0.6%, which is averaged out in the structure that is given."]}}